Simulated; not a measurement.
{"molecule": "ScHCl2", "what": "The cross section and rate for the ionisation of dichlorohydridoscandium by electrons, with its polarisability, in the gas", "formula": "HCl2Sc", "about": "Each species is calculated as one molecule in vacuum, in its lowest form found. Molecules are chosen to fill series, and some have never been made.", "series": ["The ions of MHCl2, in the gas", "The ions of ScCl2X, in the gas", "The ions of ScHX2, in the gas", "The ions of ScH₃₋ₙClₙ, in the gas"], "method": {"structure": "The lowest form found of the neutral, a singlet, from starts that the learned potential OrbMol-v2 proposed. It was relaxed in ωB97X-D3(BJ), in PySCF.", "cross_section": "The binary-encounter-Bethe (BEB) model of Kim and Rudd (Phys. Rev. A 50, 3954), a formula with no fitted constant, on the binding and kinetic energies of Hartree–Fock orbitals from PySCF 2.15.1. Those are in def2-TZVP. The level with the largest share (99%) of the orbital that ωB97X-D3(BJ)'s ion lacks is moved to ωB97M-V's vertical ionisation energy, as is any that lies above that, and the others keep Hartree–Fock's energies, which are often too deep. The rates depend strongly on those levels, so they're rougher than the peak. It's the total over all the ions that a collision gives, but leaves out excitation followed by autoionisation. Orbitals of like energies are listed together. Atoms beyond Ne have that basis uncontracted, and SBKJC core potentials, after Huo and Kim (Chem. Phys. Lett. 319, 576). Ionisation from those cores is left out.", "on_G₀W₀'s_levels": "The same sum, on ωB97X-D3(BJ)'s orbitals in that basis, with their binding energies from PySCF's G₀W₀ (density-fitted, by analytic continuation), and with no level moved. Each estimates a band of the photoelectron spectrum, without spin–orbit coupling, though beyond about 20 eV a real band often breaks up into satellites. Levels that DFT puts deeper than 40 eV only keep DFT's energies, and are marked so. A level's make-up is Löwdin's, in the free atoms' orbitals.", "dipole_and_polarisability": "ωB97M-V without its VV10 term, in PySCF, with all electrons in x2c-TZVPPall and diffuse functions. The polarisability is the electronic part alone, from the dipole in small static fields."}, "checks_against_measurements": ["On 1 measured peak cross section of a transition metal's compound, BEB on Hartree–Fock's levels is off by 0.30 Å² (2.0%), but that is too few to judge. BEB on G₀W₀'s levels is off by 9.7%.", "The rates, and the cross sections away from the peak, aren't checked.", "On 23 measured first photoelectron bands of transition metals' compounds (mostly closed shells), G₀W₀ is off by a mean of 0.25 eV (2.6%) and at most 0.7 eV, which passes the limit of 5% that was set beforehand. Their deeper levels aren't checked.", "On 16 measured polarisabilities (of hydrides, halides, three metallocenes and OsO4), ωB97M-V is off by a mean of 0.31 Å³ (3.6%), which passes the limit of 6% that was set beforehand, as do its trends. It had no case like this one, so this counts as unchecked."], "vertical_ionisation_energy_eV": {"ωB97M-V": 10.92, "PBE0-D3(BJ)": 10.57, "r²SCAN-D4": 10.37, "B2GP-PLYP-D3(BJ)": 10.66, "CCSD(T)": 10.77}, "Hartree–Fock_orbitals_[binding_eV,kinetic_eV,electrons]": [[11.6, 20.1, 2, "moved to the ionisation energy"], [12.7, 22.4, 4], [12.9, 22.4, 4], [13.6, 27.4, 2], [14.2, 24.4, 2], [29.0, 15.8, 4], [46.3, 57.1, 6], [74.0, 32.6, 2]], "BEB_cross_section_Å²": {"12 eV": 0.147, "15 eV": 1.46, "20 eV": 4.17, "30 eV": 7.34, "50 eV": 9.63, "70 eV": 10.0, "100 eV": 9.58, "200 eV": 7.43, "500 eV": 4.29, "1000 eV": 2.58}, "its_peak": {"eV": 68, "Å²": 10.0}, "BEB_rate_coefficient_for_Maxwellian_electrons_m³_per_s": {"kT = 2 eV": {"value": 1.9e-16, "with_the_methods'_highest_and_lowest_ionisation_energies": [1.9e-16, 2.2e-16]}, "kT = 3 eV": {"value": 1.9e-15, "with_the_methods'_highest_and_lowest_ionisation_energies": [1.9e-15, 2.1e-15]}, "kT = 5 eV": {"value": 1.4e-14, "with_the_methods'_highest_and_lowest_ionisation_energies": [1.4e-14, 1.5e-14]}, "kT = 10 eV": {"value": 7.3e-14, "with_the_methods'_highest_and_lowest_ionisation_energies": [7.3e-14, 7.6e-14]}}, "on_G₀W₀'s_levels": {"G₀W₀_levels_[binding_eV,kinetic_eV,electrons,make-up]": [[10.9, 23.2, 2, "63% H 1s"], [12.1, 22.9, 4, "96% Cl 3p"], [12.3, 23.5, 4, "86% Cl 3p"], [12.7, 29.0, 2, "90% Cl 3p"], [13.3, 25.7, 2, "85% Cl 3p"], [24.4, 16.0, 4, "90% Cl 3s"], [40.6, 56.5, 6, "99% Sc 3p", "DFT's"], [63.6, 32.3, 2, "98% Sc 3s", "DFT's"]], "BEB_cross_section_Å²": {"12 eV": 0.143, "15 eV": 1.93, "20 eV": 4.79, "30 eV": 8.21, "50 eV": 10.6, "70 eV": 11.0, "100 eV": 10.5, "200 eV": 8.1, "500 eV": 4.66, "1000 eV": 2.8}, "its_peak": {"eV": 68, "Å²": 11.0}, "BEB_rate_coefficient_for_Maxwellian_electrons_m³_per_s": {"kT = 2 eV": 2.4e-16, "kT = 3 eV": 2.3e-15, "kT = 5 eV": 1.6e-14, "kT = 10 eV": 8.3e-14}, "agreement": "Its first level, at 10.90 eV, is within 1% of ωB97M-V's vertical ionisation energy. Its peak is 10% above that on Hartree–Fock's levels, and its rate at kT = 3 eV is 23% above theirs."}, "in_ωB97M-V": {"dipole_moment_D": 0.33, "mean_polarisability_Å³": 9.67}, "atoms_in_ωB97X-D3(BJ)_Å": "Sc 0.000 0.000 0.000; H -0.533 -1.610 -0.578; Cl -0.900 1.817 -1.039; Cl 1.515 0.030 1.701", "run_times": ["ωB97X-D3(BJ) relaxations of a neutral species, with its vibrations, and its single points in four functionals and with spin–orbit coupling, and its ions at that structure, its Hartree–Fock orbitals and its dipole in small fields, in PySCF (4 atoms): 157 s on 4 vCPUs (AMD EPYC).", "ωB97X-D3(BJ) single points of a neutral and its cation, with the neutral's Hartree–Fock orbitals and G0W0 levels, in PySCF (4 atoms): 34 s on 4 vCPUs (AMD EPYC)."]}